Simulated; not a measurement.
{"material": "amorphous SiO₂/largely crystalline HfO₂ with an oxide layer of 75% Lu and 25% Rb", "family": "dipole layers between amorphous silica and largely crystalline hafnia", "design": {"dopant": "Rb", "codopant": "Lu", "share": 75}, "added_cations_1e14_per_cm2": {"Lu": 5.44, "Rb": 1.81}, "method": "Learned potentials made this structure. NEP89 quenched the two films, and PET-MAD relaxed them, and then, with every mass set to 25 u, melted the middle of the stack at 5000 K, held it at 3200 K for 4.5 ps, cooled it to 1400 K in 9 ps and then to 100 K, and relaxed it. r²SCAN at 500 eV (PAW, Γ point, dipole correction) then relaxed it for up to 12 steps, towards 0.12 eV/Å. Atoms tagged 0 stayed where the potentials put them, and those tagged 2 moved as one body. The undoped stacks' and crystalline oxides' values were calculated beforehand in the DFT code, with the same PAW files. A threshold shift is the vacuum step of a blank, which is the same stack with a layer of HfO₂, less this stack's.", "check_against_measurements": "This method missed its check: for six elements, differences between mean shifts were 0.32 V off, where 0.25 was allowed and predicting no change gives 0.44. That supports a large change's direction, and not its size. The other quantities are unchecked. No measured shift was compared for Lu. No measured shift was compared for Rb.", "limits": "There is no silicon channel, gate metal or fixed charge, and the layer was put at the interface by hand. The potentials have no explicit long-range electrostatics. PET-MAD's energies favour large dipoles more than r²SCAN's do, so it probably exaggerates differences between layers. The slab's free faces can set its gap. The melt's height is fixed by an assumed volume for each oxide, which the added thickness mostly repeats.", "note": "This is one small glass. Its step scatters from glass to glass by 0.6 to 1.2 V, depending on the layer, so only the mean of many is a prediction. A state's shares are as the DFT code divides it among the atoms, and another division would give other shares.", "zero_of_the_shifts": "The blank only adds HfO₂ to HfO₂, which should shift nothing, yet its vacuum step lies 0.26 ± 0.05 V from that of the stack with no layer, for an unknown cause. So the zero of these shifts is unsure by about that much, and those from the blank were mostly more negative than the measured ones.", "threshold_shift_of_all_cells_V": {"mean": -0.663, "standard_error": 0.092, "cells": 127, "mean_from_the_stack_with_no_layer": -0.401}, "r2SCAN": {"vacuum_step_hafnia_less_silica_eV": -0.924, "slab_gap_eV": 4.104, "highest_filled_state_shares": {"O": 0.96, "Si": 0.0, "Hf": 0.04, "Lu": 0.0, "Rb": 0.0}, "lowest_empty_state_shares": {"O": 0.42, "Si": 0.01, "Hf": 0.56, "Lu": 0.01, "Rb": 0.0}, "threshold_shift_V": -0.694, "largest_force_left_eV_per_angstrom": 0.116, "dopants": {"Lu": {"effective_coordination_number": 4.29, "oxygen_bond_angstrom": 2.145, "share_of_its_oxygens_on_Si": 0.52, "share_of_its_oxygens_on_Hf": 0.48}, "Rb": {"effective_coordination_number": 5.65, "oxygen_bond_angstrom": 2.886, "share_of_its_oxygens_on_Si": 0.42, "share_of_its_oxygens_on_Hf": 0.58}}, "Si_O_Si_bridges": 42, "oxygens_on_one_Si": 12, "O_O_bonds": 0}, "structure_from_the_learned_potentials": {"cell_angstrom": [10.5, 10.5, 29.0], "elements": "O O O O Si O Si O O O O O Si O O Si Si Si O Si Si O O O Si O Si O O Si O O O Si O O O O O Si Si O O Si O O O O O Si Si O O O O O O Si Si O Si O O O Si Si O O Si O O Si O O Hf Hf O O O O O O O O O Hf Hf O Hf O Hf Hf Hf Hf O O Hf O Hf O O O O O O O O Hf Hf O Hf Hf Hf O O O Hf O O O O O O Hf O Hf O O O O O O Hf Hf O O O Hf O O O O Hf Hf Lu O O O O Lu O Lu Lu Rb O O Lu Lu O Rb O O", "tags": "101100001101111010111001000011101101111100010001011101000000111001010010112112121122211212111222212212111212222211222221211211111212212111122212111111111111111111", "positions_angstrom": [[2.228, 0.629, 11.526], [8.443, 6.073, 7.73], [4.904, 5.371, 10.906], [5.337, 10.103, 11.954], [9.724, 2.888, 8.212], [2.887, 0.908, 7.916], [4.263, 3.494, 6.884], [10.034, 6.24, 5.72], [0.825, 9.256, 10.045], [7.101, 0.475, 15.006], [4.219, 4.968, 6.217], [8.796, 6.321, 10.348], [3.399, 1.819, 9.174], [2.973, 2.949, 12.851], [10.063, 4.83, 12.593], [7.697, 0.242, 5.742], [9.742, 3.226, 12.729], [8.454, 5.959, 6.097], [6.687, 1.707, 10.673], [3.388, 4.387, 16.857], [4.219, 8.922, 12.465], [3.634, 6.554, 8.079], [2.22, 6.694, 5.915], [8.439, 3.035, 11.819], [1.938, 1.7, 6.83], [7.77, 4.581, 5.507], [6.352, 8.117, 6.001], [4.83, 7.526, 5.857], [7.547, 4.099, 9.536], [5.812, 0.361, 10.559], [1.893, 5.384, 11.22], [3.028, 2.708, 6.128], [8.916, 8.863, 8.938], [8.676, 5.302, 9.156], [8.655, 2.882, 7.024], [9.077, 1.991, 9.431], [4.33, 5.259, 13.49], [2.235, 3.601, 17.717], [0.503, 2.518, 12.011], [7.912, 2.718, 10.34], [7.491, 9.409, 8.384], [9.236, 10.458, 5.298], [0.541, 7.594, 7.815], [1.487, 9.658, 11.504], [6.641, 9.567, 5.269], [3.904, 3.24, 8.476], [10.012, 4.357, 8.846], [6.61, 9.794, 9.686], [6.643, 8.289, 7.584], [3.128, 4.243, 13.853], [5.336, 5.921, 12.333], [2.949, 5.903, 16.504], [7.672, 0.173, 7.376], [0.4, 7.172, 12.557], [0.144, 10.117, 7.583], [0.609, 8.67, 5.414], [5.844, 3.1, 6.713], [0.024, 8.908, 8.663], [0.727, 7.261, 6.215], [7.322, 1.73, 5.189], [0.99, 5.693, 12.484], [9.515, 2.713, 14.2], [2.492, 2.692, 10.234], [1.306, 0.767, 5.658], [0.179, 10.134, 5.952], [2.031, 2.206, 11.735], [0.671, 2.4, 7.631], [5.131, 7.577, 12.373], [3.73, 6.478, 6.481], [7.495, 7.1, 5.455], [4.454, 0.87, 9.867], [7.357, 3.101, 6.096], [0.5, 7.484, 17.75], [5.416, 10.486, 18.326], [7.46, 7.151, 23.383], [2.077, 3.728, 19.94], [3.418, 3.661, 15.348], [8.608, 1.902, 23.81], [1.739, 5.123, 13.883], [8.934, 3.653, 21.998], [7.072, 2.438, 18.225], [8.246, 7.69, 17.439], [3.358, 5.398, 23.808], [0.96, 3.649, 21.805], [0.921, 8.901, 23.763], [1.199, 1.521, 18.039], [8.982, 3.262, 18.671], [8.609, 8.9, 23.811], [5.837, 3.768, 19.389], [6.208, 3.654, 21.798], [4.259, 7.17, 19.562], [3.576, 10.326, 19.205], [0.993, 7.214, 19.694], [7.46, 3.651, 23.384], [3.364, 8.905, 23.807], [6.167, 8.903, 23.752], [4.8, 8.904, 22.277], [9.863, 2.126, 17.169], [10.051, 8.902, 22.288], [3.363, 1.902, 23.806], [1.517, 7.865, 15.223], [3.679, 3.651, 21.99], [4.808, 4.168, 17.623], [2.402, 5.742, 19.571], [2.495, 8.56, 19.702], [3.684, 7.152, 21.998], [9.318, 5.1, 17.642], [4.799, 1.903, 22.277], [7.463, 0.15, 23.384], [0.919, 1.903, 23.765], [10.051, 1.902, 22.29], [2.213, 3.65, 23.387], [6.984, 0.843, 19.631], [7.881, 10.026, 18.368], [8.932, 7.155, 21.992], [6.163, 5.402, 23.755], [2.213, 7.151, 23.388], [6.21, 7.15, 21.796], [0.962, 7.154, 21.804], [5.93, 8.19, 15.802], [3.683, 0.154, 21.991], [6.322, 7.037, 18.902], [5.249, 1.961, 20.137], [2.218, 0.151, 23.389], [9.879, 9.788, 15.837], [8.495, 6.42, 19.029], [2.705, 0.283, 17.459], [0.383, 2.962, 19.39], [2.638, 1.747, 19.646], [0.915, 5.406, 23.756], [4.757, 5.257, 20.197], [8.605, 5.404, 23.807], [4.797, 5.401, 22.279], [10.355, 8.472, 14.226], [6.167, 1.904, 23.751], [4.896, 8.942, 20.243], [10.13, 5.614, 20.148], [6.352, 8.647, 17.697], [0.309, 10.497, 18.761], [8.936, 0.151, 21.998], [0.962, 0.15, 21.808], [6.211, 0.151, 21.798], [9.696, 9.152, 17.85], [10.047, 5.405, 22.283], [0.568, 6.069, 16.185], [8.397, 8.528, 13.336], [7.598, 4.652, 19.529], [4.21, 8.161, 17.799], [4.139, 9.224, 14.044], [6.582, 9.262, 14.081], [6.823, 5.709, 12.867], [8.659, 6.606, 12.401], [3.546, 7.936, 15.796], [7.189, 5.436, 15.676], [9.63, 6.652, 14.829], [8.586, 1.877, 20.165], [3.303, 5.242, 9.685], [8.946, 1.189, 15.478], [2.852, 8.734, 11.647], [4.872, 1.453, 16.05], [9.633, 8.203, 19.79], [0.524, 9.73, 12.77]]}, "structure_after_r2SCAN": {"cell_angstrom": [10.5, 10.5, 29.0], "elements": "O O O O Si O Si O O O O O Si O O Si Si Si O Si Si O O O Si O Si O O Si O O O Si O O O O O Si Si O O Si O O O O O Si Si O O O O O O Si Si O Si O O O Si Si O O Si O O Si O O Hf Hf O O O O O O O O O Hf Hf O Hf O Hf Hf Hf Hf O O Hf O Hf O O O O O O O O Hf Hf O Hf Hf Hf O O O Hf O O O O O O Hf O Hf O O O O O O Hf Hf O O O Hf O O O O Hf Hf Lu O O O O Lu O Lu Lu Rb O O Lu Lu O Rb O O", "tags": "101100001101111010111001000011101101111100010001011101000000111001010010112112121122211212111222212212111212222211222221211211111212212111122212111111111111111111", "positions_angstrom": [[2.305, 0.573, 11.485], [8.443, 6.073, 7.73], [4.988, 5.338, 10.843], [5.35, 10.077, 11.903], [9.724, 2.888, 8.212], [2.887, 0.908, 7.916], [4.263, 3.494, 6.884], [10.034, 6.24, 5.72], [0.841, 9.248, 10.022], [7.156, 0.431, 14.834], [4.219, 4.968, 6.217], [8.787, 6.306, 10.342], [3.406, 1.81, 9.162], [2.986, 2.895, 12.797], [10.131, 4.772, 12.473], [7.697, 0.242, 5.742], [9.788, 3.183, 12.662], [8.454, 5.959, 6.097], [6.699, 1.701, 10.66], [3.422, 4.353, 16.735], [4.24, 8.882, 12.391], [3.634, 6.554, 8.079], [2.22, 6.694, 5.915], [8.452, 3.013, 11.8], [1.938, 1.7, 6.83], [7.77, 4.581, 5.507], [6.352, 8.117, 6.001], [4.83, 7.526, 5.857], [7.555, 4.08, 9.513], [5.824, 0.363, 10.534], [1.982, 5.327, 11.212], [3.028, 2.708, 6.128], [8.916, 8.86, 8.928], [8.672, 5.294, 9.149], [8.655, 2.882, 7.024], [9.09, 1.976, 9.42], [4.338, 5.227, 13.406], [2.206, 3.64, 17.562], [0.507, 2.398, 11.953], [7.924, 2.703, 10.32], [7.491, 9.409, 8.384], [9.236, 10.458, 5.298], [0.541, 7.594, 7.815], [1.539, 9.613, 11.461], [6.641, 9.567, 5.269], [3.904, 3.24, 8.476], [10.012, 4.357, 8.846], [6.618, 9.784, 9.68], [6.643, 8.289, 7.584], [3.15, 4.203, 13.775], [5.372, 5.887, 12.284], [3.015, 5.866, 16.357], [7.672, 0.173, 7.376], [0.459, 7.142, 12.458], [0.144, 10.117, 7.583], [0.609, 8.67, 5.414], [5.844, 3.1, 6.713], [0.024, 8.908, 8.663], [0.727, 7.261, 6.215], [7.322, 1.73, 5.189], [1.035, 5.661, 12.429], [9.578, 2.73, 14.157], [2.483, 2.663, 10.205], [1.306, 0.767, 5.658], [0.179, 10.134, 5.952], [2.047, 2.139, 11.697], [0.671, 2.4, 7.631], [5.165, 7.541, 12.318], [3.73, 6.478, 6.481], [7.495, 7.1, 5.455], [4.487, 0.882, 9.825], [7.357, 3.101, 6.096], [0.522, 7.442, 17.598], [5.474, 10.484, 18.116], [7.532, 7.171, 23.195], [2.11, 3.742, 19.772], [3.453, 3.595, 15.25], [8.68, 1.922, 23.623], [1.755, 5.072, 13.833], [9.006, 3.673, 21.81], [7.129, 2.441, 18.043], [8.315, 7.687, 17.264], [3.43, 5.418, 23.621], [1.032, 3.669, 21.618], [0.993, 8.921, 23.576], [1.244, 1.522, 17.892], [9.032, 3.259, 18.516], [8.681, 8.92, 23.624], [5.906, 3.759, 19.247], [6.28, 3.674, 21.611], [4.356, 7.185, 19.408], [3.655, 10.374, 19.05], [1.101, 7.233, 19.521], [7.532, 3.672, 23.197], [3.436, 8.925, 23.62], [6.239, 8.923, 23.565], [4.872, 8.924, 22.09], [9.915, 2.122, 17.023], [10.123, 8.922, 22.101], [3.435, 1.922, 23.619], [1.557, 7.804, 15.111], [3.751, 3.672, 21.802], [4.823, 4.121, 17.508], [2.492, 5.756, 19.417], [2.576, 8.595, 19.519], [3.756, 7.172, 21.81], [9.4, 5.082, 17.455], [4.871, 1.924, 22.09], [7.535, 0.17, 23.197], [0.991, 1.923, 23.578], [10.123, 1.923, 22.102], [2.285, 3.67, 23.2], [7.028, 0.831, 19.438], [7.949, 10.029, 18.17], [9.004, 7.175, 21.805], [6.235, 5.423, 23.567], [2.285, 7.172, 23.201], [6.282, 7.17, 21.609], [1.034, 7.175, 21.616], [5.984, 8.141, 15.629], [3.755, 0.174, 21.803], [6.417, 7.066, 18.758], [5.296, 1.945, 19.955], [2.29, 0.171, 23.202], [9.957, 9.767, 15.712], [8.586, 6.422, 18.846], [2.765, 0.314, 17.314], [0.411, 2.94, 19.257], [2.696, 1.791, 19.484], [0.987, 5.426, 23.569], [4.858, 5.273, 20.018], [8.677, 5.424, 23.62], [4.869, 5.421, 22.092], [10.413, 8.434, 14.15], [6.239, 1.925, 23.564], [4.982, 8.979, 20.057], [10.215, 5.618, 19.961], [6.424, 8.638, 17.514], [0.37, 10.497, 18.608], [9.008, 0.172, 21.811], [1.034, 0.171, 21.621], [6.283, 0.171, 21.61], [9.763, 9.146, 17.716], [10.119, 5.425, 22.096], [0.593, 5.973, 16.058], [8.458, 8.505, 13.237], [7.663, 4.675, 19.326], [4.302, 8.129, 17.633], [4.129, 9.211, 13.954], [6.624, 9.217, 13.921], [6.844, 5.661, 12.842], [8.698, 6.547, 12.414], [3.592, 7.874, 15.665], [7.169, 5.38, 15.608], [9.665, 6.582, 14.681], [8.599, 1.882, 20.001], [3.352, 5.213, 9.665], [8.994, 1.141, 15.367], [2.891, 8.667, 11.551], [4.855, 1.346, 15.784], [9.727, 8.226, 19.644], [0.594, 9.716, 12.734]]}, "run_times": ["melt and quench of 2 cells with the learned potential PET-MAD, 64 runs (162 atoms): 2,003 to 5,338 s each on 4 vCPUs (AMD EPYC, Intel Xeon).", "r²SCAN relaxation, 128 runs (162 atoms): 145 to 901 s each on 16 vCPUs (AMD EPYC, Intel Xeon).", "HSE06 single point, 4 runs (162 atoms): 586 to 920 s each on 16 vCPUs (AMD EPYC, Intel Xeon)."]}